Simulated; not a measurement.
{"formula": "LaP", "space_group": "P6_3/mmc", "property": "optical response and colour of a metal", "method": {"name": "r²SCAN+rVV10", "program": "dft", "known_error": "In our tests on 21 metals, its reflectance near 633 nm missed the measured one by 4 percentage points in the median, but by 19 to 28 in copper, TiN and AuAl₂, and in an earlier test by 38 in VN."}, "notes": ["The spectrum is that of independent particles, without local fields or spin–orbit coupling. The free electrons' damping isn't calculated, but taken as 0.1 eV. The transitions between bands are smeared by 0.1 eV, and their lifetimes, which would smooth peaks and dips, are left out.", "A reflectance is a flat surface's at normal incidence, and the colour is that of its mirror reflection in daylight. They and ε are means over polarisations. The film is free-standing and has that mean ε, and the sunlight is AM1.5G. The sphere is far smaller than the wavelength, and a value for a range is a mean over photon energy. The dip is the lowest clear local minimum from 390 to 750 nm, and its place is only rough.", "r²SCAN+rVV10 misplaces the f levels of La, so the transitions from or to them are unreliable."], "caution": "Some of these results are doubtful; see the notes after them.", "structure": {"cell": {"a": 4.159, "c": 7.28}, "sites": [["La", "2c", "1/3", "2/3", 0.25], ["P", "2a", 0, 0, 0]], "relaxed_in": "r²SCAN+rVV10", "starting_structure": "a calculated one from the Alexandria database"}, "values": {"unscreened_plasma_energy_of_free_electrons_eV": null, "polarisation_of_plasmon_and_onset": "none, as they are those of the mean ε", "lowest_plasmon_eV": null, "interband_onset_eV": null, "reflectance_percent": {"450 nm": 35, "550 nm": 33, "633 nm": 32, "650 nm": 31}, "permittivity_at_633_nm": {"ε1": 10, "ε2": 6.0}, "dip_in_reflectance": {"wavelength_nm": 690, "reflectance_percent": 31}, "interband_ε2": {"0.5 eV": 15, "0.75 eV": 8.5, "1 eV": 6.1, "1.25 eV": 6.1, "1.5 eV": 6.2, "2 eV": 6.2, "3 eV": 7.9, "5 eV": 8.5}, "colour_CIELAB": {"L*": 64, "a*": 0, "b*": -3, "C*": 3}, "sunlight_absorbed_by_an_opaque_piece_percent": 66, "daylight_through_a_10_nm_film_percent": 48, "width_of_hyperbolic_range_eV": 0.0, "absorption_of_a_small_sphere_in_water_um2_per_um3": {"400 to 700 nm": 8.8, "700 to 1350 nm": 4.9}, "mean_interband_ε2_from_800_to_2500_nm": 7.6}, "ground_state": {"method": "r²SCAN+rVV10", "program": "dft", "energy_above_hull_meV_per_atom": 111, "magnetic_order": "none"}, "notes_on_the_results": {"notes": ["In this method it is a semimetal, whose few free carriers depend on how the Fermi level is smeared. Their plasma energy comes out about 1.1 eV (0.6 across c and 1.8 along c), which is too rough to count as a value, and the plasmon gets none either.", "Up to 8 eV, the mean ε₂ of the transitions between bands has local peaks of 15 at 3.8 eV, 9.3 at 5.4 eV and 9.4 at 6.8 eV. It is already over 1 at 0.3 eV, the lowest energy that is looked at, so no onset is given.", "At 633 nm, depending on the polarisation, it reflects 31% across c and 34% along c, a contrast of 3 points.", "Between 0.5 and 5 eV, a small sphere of it in water absorbs with its most prominent peak at 4.40 eV, where its cross-section for each volume is 48 μm² per μm³ and ε is −0.86 + 8.0i for the polarisation that absorbs most. The sphere's plasmon needs ε₁ near −3.5 and a small ε₂.", "From 5.64 eV to 6.78 eV, ε₁ is negative for one polarisation and positive for another, and that is the widest of several such stretches. But to count as hyperbolic it has to be larger in size than ε₂ in both, and no such range is 0.05 eV wide. Within that stretch it comes nearest at 6.10 eV, where ε is 1.9 + 8.0i across c and −2.5 + 10i along c.", "The remaining notes are on the crystal's structure and ground state.", "The crystal lies 111 meV per atom above another structure of this formula, a measured one (COD 1538844) in space group Fm-3m."]}, "run_times": {"this_property": ["r²SCAN+rVV10 single point with independent-particle optics (4 atoms, 726 k-points, 72 bands, k·p interpolation between the k-points): 43 s on 4 vCPUs (Intel Xeon)."]}}